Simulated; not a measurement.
{"step": "HCOOH* + Br* → HCOO* + HBr*", "covered_by": "Br*, 6 in the cell, or 5.3 a nm²", "face": "Mo(110)", "about": "Part of a network of reactions for the thermal atomic layer deposition of Mo on itself. The slab was cut from the crystal at rev-vdW-DF2's lattice (a = 3.149 Å), and is 6.7 Å thick, with its lowest 50% of atoms held. In rev-vdW-DF2's tests of this slab with Cl, CO and an adatom, a finer k-mesh than the energies' moved an energy of adsorption by up to 0.03 eV (1.5%), a wider cell (where the site was the same) by 0.02 eV (0.8%), and more held layers by 0.02 eV (0.9%), where the percentages are of those energies' mean size. ", "method": "Plane-wave PAW DFT in our DFT code. rev-vdW-DF2 made the structures and vibrations, from starts that learned potentials proposed, and r²SCAN+rVV10, optB88-vdW and RPBE are single points on those structures. optB88-vdW is close kin to rev-vdW-DF2, so their agreement shows little. RPBE has no dispersion, so it binds large fragments too weakly, to the slab and to each other. A star marks what is adsorbed. Energies are electronic, with no zero-point energy unless they say so. PET-MAD ran with D3 dispersion. The slab is Mo64, with its lowest 32 atoms held, in a cell of 1.12 nm² by 25 Å, with a dipole correction. Its k-mesh is 2×2 shifted for structures and 3×3 for energies, which are extrapolated from a Gaussian smearing of 0.2 eV. Each energy had a search for lower electronic states. rev-vdW-DF2's also tested for a magnet, and the other methods have spin only where it found one. In a bond or a structure the slab's atoms are marked (s) and the layer's (l), and z is from the slab's highest atom under the layer alone. Atoms count as bonded within 1.22 times the sum of their covalent radii plus 0.1 Å, and hollows of different stacking aren't told apart. Wavenumbers are with the slab held still, so by the reduced mass the stretch of a bond to one of its atoms is too low, by up to about half where that atom is much the lighter. The layer is held still too, so the stretch of a heavy atom's bond to one of its light atoms can be several times too low. The layer's copies are spectators, and whatever the equation names is added to them. Every structure has that same count, which stay whole on the slab but are arranged anew, and its energy is taken against the layer alone, as its own search arranged it, which needn't be the lowest way. What is added can squeeze the spectators into the rest of a small cell, which can cost more than on a wide face at this coverage. Only a metal atom that is added, bare or in a complex, may bond to spectators, and not if one of its ligands is their like. Any other bond to one counts as another species, and so as another step. Whether such a layer would form, or last at a process's temperature, isn't tested here. Each reactant and product is at its lowest found, in a cell of its own with the whole layer.", "the_layer_alone_in_rev-vdW-DF2": {"copies_by_their_bonds": {"Br to 3 Mo": 6}}, "search": "The learned potential PET-MAD began 18 scans and 40 guesses with the bonds half made, tried tops in 112 further arrangements of the spectators, and refined the lowest. DFT tried 3 of its lowest paths, and a lower one may exist. Moves between sites, of the spectators too, are taken to be faster than the step.", "known_errors": ["Against 15 barriers of small molecules on Ru, Rh, Ir and NiAl, derived from measurements (three are those of functionals that match molecular beams, one of them RPBE), the mean absolute error was 0.41 eV (46% of the mean size) in rev-vdW-DF2, 0.50 (55%) in r²SCAN+rVV10, 0.35 (39%) in optB88-vdW and 0.16 (18%) in RPBE. On average rev-vdW-DF2 put the 7 from the gas 0.56 eV (77%) too low, the 5 splittings on the surface 0.29 eV (31%) too low and the 3 recombinations 0.28 eV (22%) too high. In rev-vdW-DF2, 29 differences between them of over 0.2 eV (0.87 on average) were 58% off, and 86% had the right sign. So rev-vdW-DF2 missed our pass mark (0.2 eV and 25%, with differences under 50% off and 85% right in sign). RPBE met it. Trends between faces are barely tested. No measured case had a halogen, a precursor or a large ligand, or was on Mo or a silicide.", "That check is of clean faces. Among spectators only two values were checked, water's binding among O on Ru and CO's barrier to burning among O on Rh (with 0.44 of a layer, against the measured 0.5), and the mean absolute error was 0.18 eV (20% of the mean size) in rev-vdW-DF2, 0.33 (37%) in r²SCAN+rVV10, 0.18 (21%) in optB88-vdW and 0.27 (30%) in RPBE. These are too few for a pass.", "A lower arrangement may exist. A fragment that is no step's reactant has seldom had such a start.", "Of 161 random states and tops on covered faces, a search twice as long from another seed found one lower by over 0.1 eV for 29 (18%), by 1.12 eV at most, and only a higher one for 25. It found one for 1 of the 2 that had none.", "In 14 random cases with no spin in the narrower cells, VASP's r²SCAN+rVV10 gave the saddles' heights over their two ends within 0.008 eV of this program's on average (1.0% of their mean size), and 0.04 eV at worst."], "outcome": "The top is a saddle that was converged on DFT's forces, with a negative curvature along its mode. DFT relaxations from its two sides gave the structures before and after it. Those could stop at 0.05 eV/Å, so either may be a shelf and no true minimum.", "top_above_the_reactants_eV": {"covered": {"rev-vdW-DF2": 1.35, "r²SCAN+rVV10": 1.42, "optB88-vdW": 1.27, "RPBE": 1.19, "range": "0.23 eV, 18% of their mean size (0.15 eV without RPBE)"}, "clean": {"rev-vdW-DF2": 1.44, "r²SCAN+rVV10": 1.56, "optB88-vdW": 1.46, "RPBE": 1.47}}, "top_above_the_products_eV": {"covered": {"rev-vdW-DF2": 0.4, "r²SCAN+rVV10": 0.31, "optB88-vdW": 0.41, "RPBE": 0.51, "range": "0.20 eV, 49% of their mean size (0.10 eV without RPBE)"}, "clean": {"rev-vdW-DF2": 0.02, "r²SCAN+rVV10": 0.02, "optB88-vdW": 0.01, "RPBE": 0.05}}, "reaction_energy_eV": {"covered": {"rev-vdW-DF2": 0.95, "r²SCAN+rVV10": 1.12, "optB88-vdW": 0.86, "RPBE": 0.68, "range": "0.44 eV, 49% of their mean size (0.26 eV without RPBE)", "signs": "agree"}, "clean": {"rev-vdW-DF2": 1.42, "r²SCAN+rVV10": 1.54, "optB88-vdW": 1.45, "RPBE": 1.42}}, "rise_of_the_top_from_the_clean_face_eV": {"rev-vdW-DF2": 1.16, "r²SCAN+rVV10": 1.14, "optB88-vdW": 1.09, "RPBE": 1.32, "range": "0.23 eV, 20% of their mean size (0.07 eV without RPBE)", "signs": "agree"}, "rates": {"about": "By transition-state theory, at kT/h over the highest in free energy of the top and the two sides, with no tunnelling, diffusion or count of equivalent paths. Where two fragments meet, a constant is per site, and is to be multiplied by both coverages. The adsorbate's atoms vibrate harmonically on a rigid slab, with imaginary modes and those under 50 cm⁻¹ raised to that, which understates the entropy of what is loosely bound. They leave out the layer's own vibrations and the entropy of its arrangements.", "°C": [200, 300, 400], "forward": {"rev-vdW-DF2_zero_point_change_to_the_top_eV": -0.15, "rev-vdW-DF2_prefactor_over_the_top_at_300_°C_per_s": "1.2e+13", "log10_rate_constant_per_s": {"rev-vdW-DF2": [0.2, 2.5, 4.1], "r²SCAN+rVV10": [-0.6, 1.8, 3.5], "optB88-vdW": [1.1, 3.2, 4.7], "RPBE": [1.9, 3.9, 5.3], "range": [2.5, 2.1, 1.8], "range_without_RPBE": [1.7, 1.4, 1.2]}}, "backward": {"rev-vdW-DF2_zero_point_change_to_the_top_eV": -0.05, "rev-vdW-DF2_prefactor_over_the_top_at_300_°C_per_s": "7.0e+11", "log10_rate_constant_per_s": {"rev-vdW-DF2": [8.1, 8.7, 9.2], "r²SCAN+rVV10": [9.1, 9.6, 9.9], "optB88-vdW": [8.1, 8.7, 9.2], "RPBE": [6.9, 7.8, 8.3], "range": [2.2, 1.8, 1.6], "range_without_RPBE": [1.0, 0.9, 0.7]}}}, "in_rev-vdW-DF2": {"apart": {"HCOOH*": "O to 2 Mo; C to 3 Mo; O to 1 Mo", "Br*": "Br to 3 Mo", "HBr*": "Br to 1 Mo", "HCOO*": "O to 1 Mo (×2)"}, "along_the_path": {"before": {"eV_against_the_top_on_the_structures_mesh": -0.87, "parting_O4–H5_Å": 0.99, "forming_H5–Br6_Å": 2.34, "bonded": "O to 3 Mo; C to 1 Mo; O to 1 Mo; Br to 3 Mo"}, "top": {"eV_against_the_top_on_the_structures_mesh": 0.0, "parting_O4–H5_Å": 1.6, "forming_H5–Br6_Å": 1.51, "bonded": "O to 3 Mo; C to 2 Mo; O to 1 Mo"}, "after": {"eV_against_the_top_on_the_structures_mesh": -0.11, "parting_O4–H5_Å": 1.9, "forming_H5–Br6_Å": 1.46, "bonded": "O to 3 Mo; C to 2 Mo; O to 2 Mo"}}, "at_the_top": {"bonds_to_the_slab_Å": {"O1–Mo(s)": [2.13, 2.19, 2.21], "C2–Mo(s)": [2.18, 2.63], "O4–Mo(s)": [2.09]}, "own_bonds_Å": {"O1–C2": 1.49, "C2–H3": 1.1, "C2–O4": 1.35, "H5–Br6": 1.51}, "bader_charge_e": -1.48, "bader_charges_e": {"O1": -1.06, "C2": 0.67, "H3": 0.07, "O4": -1.12, "H5": 0.28, "Br6": -0.32}, "work_function_eV": {"the_layer_alone": 4.43, "with_it": 4.7}, "wavenumbers_cm-1": "28i 36 45 141 203 283 334 368 450 550 597 626 769 1006 1092 1242 1662 2975", "to_the_nearest_spectators_Å": ["C2–Br(l) 3.25", "O1–Br(l) 3.26", "C2–Br(l) 3.74"], "structure_Å": "O1 0.00 0.00 1.32; C2 1.38 -0.14 1.87; H3 1.44 0.37 2.84; O4 1.70 -1.46 1.92; H5 0.58 -2.11 2.86; Br6 -0.70 -2.44 3.59; Mo(s) -0.49 -1.60 0.01; Mo(s) -1.33 1.06 -0.05; Mo(s) 1.46 1.05 0.04; Mo(s) 2.44 -1.64 -0.02; Br(l) 1.56 3.09 2.13; Br(l) -2.53 1.89 2.14; Br(l) 5.09 0.33 2.10"}}, "run_times": ["a search for a fragment's layers with the learned potential PET-MAD (78 atoms): 1,186 s on 16 vCPUs (AMD EPYC).", "anneals by molecular dynamics, and relaxations with a learned potential, and not DFT (70 atoms): 137 s on one shared H100.", "relaxations with a learned potential, and not DFT (70 atoms): 1 s on one shared H100.", "rev-vdW-DF2 relaxation of a slab in our DFT code, 5 runs (70 atoms): 35 to 180 s each on 16 vCPUs (AMD EPYC, Intel Xeon).", "rev-vdW-DF2 single point on a slab in our DFT code, with a search for lower electronic states, 4 runs (70 to 76 atoms): 18 to 1,062 s each on 16 vCPUs (AMD EPYC, Intel Xeon).", "a search for a fragment's poses with the learned potential PET-MAD (69 atoms): 295 s on 16 vCPUs (AMD EPYC).", "a search for a step's saddles with the learned potential PET-MAD, 2 runs (70 to 76 atoms): 603 to 1,473 s each on 16 vCPUs (AMD EPYC, Intel Xeon).", "a search for a fragment's poses among spectators with the learned potential PET-MAD (75 atoms): 291 s on 16 vCPUs (AMD EPYC).", "rev-vdW-DF2 search for a saddle and its ends in our DFT code, with the learned potential PET-MAD choosing the steps (76 atoms): 1,518 s on 16 vCPUs (Intel Xeon).", "r²SCAN+rVV10 single point on a slab in our DFT code, with a search for lower electronic states, 2 runs (70 to 76 atoms): 139 to 179 s each on 16 vCPUs (AMD EPYC).", "optB88-vdW single point on a slab in our DFT code, with a search for lower electronic states, 2 runs (70 to 76 atoms): 54 to 65 s each on 16 vCPUs (AMD EPYC, Intel Xeon).", "RPBE single point on a slab in our DFT code, with a search for lower electronic states, 2 runs (70 to 76 atoms): 48 to 77 s each on 16 vCPUs (AMD EPYC, Intel Xeon).", "rev-vdW-DF2 force constants of an adsorbate by finite differences in our DFT code (76 atoms): 2,147 s on 16 vCPUs (Intel Xeon)."]}